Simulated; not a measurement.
{"material": "Hf₅Ge₃ on AlN(0001)", "family": "contacts to nitride semiconductors", "design": {"semiconductor": "AlN", "face": "(0001)", "contact": "Hf5Ge3"}, "name": "Hf₅Ge₃ on AlN(0001)", "semiconductor": "AlN", "semiconductor_face": "(0001)", "contact": "Hf5Ge3", "contact_structure": "Mn₅Si₃ type", "contact_space_group": "P6_3/mcm", "spin": "none, so any magnetic order is left out", "terminating_element": null, "segregated_element": null, "method": "Periodic cells of alternating semiconductor and contact, each with two interfaces and its own orientation of the contact, which takes the strain. The learned potential PET-MAD chose each cell's endings and arrangement. Our DFT code then relaxed all but the semiconductor's middle in r²SCAN (PAW, 480 eV). A barrier joins r²SCAN's Fermi level to the bulk's HSE06 band edges through the electrostatic potential in that middle, with spin–orbit coupling in the valence edge. It is the named face's, and the interface energy is the mean of that face's and the opposite one's. The interface energy is against the bulk semiconductor and the strained contact, whose strain energy is the learned potential's, at the chemical potentials given, which are in the middle of any range that is left free, and against the pure element for any added atoms. That with no reservoir has each cell at the potentials that favour it least, of those that the two crystals allow. A relaxation has settled once its forces are under 0.12 eV/Å and the next step promises under 0.03 eV, or once they are under 0.35 eV/Å and two steps have gained under 0.03 eV.", "check_against_measurements": {"summary": "This method failed its comparison with measurements on such contacts. Against published electron barriers of 13 contacts on GaN and AlN, it was 1.16 eV off (root mean square), though studies of n-type and p-type layers differ by more than that among themselves. Within one study, the difference between two contacts was 1.00 eV off, which is worse than the 0.42 eV of predicting none. AlGaN₂, BN, most compounds and interface energies are unchecked. That comparison came before the search was made to favour stoichiometric faces, and a rerun of most of its cases was still worse than predicting none. The calculated gaps of GaN and AlN are 3.15 and 5.61 eV, against a measured 3.43 (Liu et al., MRS Proceedings) and 6.02 (Physical Review B 82, 075208, 2010). So these values are this method's, and aren't known to be a real contact's.", "properties": {}}, "notes": ["with one cell, the barrier is that of the arrangement found, and another search could give a different one", "on this polar face the barrier is rough, as the potential's slope in the semiconductor's middle is followed in a straight line to the face", "every interface is clean and at 0 K; the search lets the outer 3 to 4 Å of each crystal mix, which for a reactive metal can take up most or all of the contact, as that may be only 11 Å thick", "the search is short and can miss the lowest arrangement, and the barriers have no image lowering or band bending", "the k-mesh is shifted to leave out the zone's centre, so states at a band's very edge aren't sampled; a negative barrier means that the Fermi level lies in the band, and its size is rough", "VASP supplied the band edges' small steps from the k-mesh to the true extrema, and the spin–orbit shift", "in choosing the cells, any more or less N than a stoichiometric face has was priced at whichever end of the semiconductor's range of chemical potentials favours it least", "the search could add or remove outer atoms, so the element that meets the contact needn't be the one that usually ends this face"], "electron_barrier_eV": 1.86, "hole_barrier_eV": 3.75, "hse06_band_gap_eV": 5.61, "interface_energy_J_per_m2": 2.17, "interface_energy_with_no_reservoir_J_per_m2": 2.33, "values_are": "means over the cells", "cells_without_a_result": 0, "barrier_standard_error_eV": 0.27, "barrier_standard_error_is": "from the 0.27 eV by which such a contact's cells usually scatter", "chemical_potentials_against_the_elements_eV": {"Al": -1.63, "N": -1.63, "Hf": -0.59, "Ge": -0.98}, "cells": [{"contact_face": "(0001)", "contact_strains_percent": [3.3, 3.3], "area_angstrom2": 58.5, "formula": "Al63Ge18Hf28N63", "electron_barrier_eV": 1.86, "hole_barrier_eV": 3.75, "interface_energy_J_per_m2": 2.17, "rough_electron_barrier_at_the_opposite_face_eV": 2.66, "k_mesh": [4, 4, 1], "largest_force_eV_per_angstrom": 0.106, "relaxation_settled": true, "thickest_mixed_layer_angstrom": 0.0, "contact_atoms": 46, "contact_atoms_over_3.6_angstrom_from_the_semiconductors": 33, "structure_from_the_learned_potential": {"lattice_angstrom": [[-1.553, 8.069, 0.0], [-6.212, -5.38, 0.0], [-3.103, -1.788, 38.345]], "species": ["Hf", "Hf", "Hf", "Ge", "Ge", "Ge", "Hf", "Hf", "Hf", "Hf", "Hf", "Ge", "Ge", "Ge", "N", "N", "N", "N", "N", "N", "N", "Al", "Al", "Al", "Al", "Al", "Al", "Al", "N", "N", "N", "N", "N", "N", "N", "Al", "Al", "Al", "Al", "Al", "Al", "Al", "N", "N", "N", "N", "N", "N", "N", "Al", "Al", "Al", "Al", "Al", "Al", "Al", "N", "N", "N", "N", "N", "N", "N", "Al", "Al", "Al", "Al", "Al", "Al", "Al", "N", "N", "N", "N", "N", "N", "N", "Al", "Al", "Al", "Al", "Al", "Al", "Al", "N", "N", "N", "N", "N", "N", "N", "Al", "Al", "Al", "Al", "Al", "Al", "Al", "N", "N", "N", "N", "N", "N", "N", "Al", "Al", "Al", "Al", "Al", "Al", "Al", "N", "N", "N", "N", "N", "N", "N", "Al", "Al", "Al", "Al", "Al", "Al", "Al", "N", "N", "N", "N", "N", "N", "N", "Al", "Al", "Al", "Al", "Al", "Al", "Al", "Ge", "Ge", "Ge", "Hf", "Hf", "Hf", "Hf", "Hf", "Ge", "Ge", "Ge", "Hf", "Hf", "Hf", "Hf", "Hf", "Ge", "Ge", "Ge", "Hf", "Hf", "Hf", "Hf", "Hf", "Ge", "Ge", "Hf", "Ge", "Hf", "Hf", "Hf", "Hf"], "cartesian_positions_angstrom": [[-1.942, 4.289, -15.011], [-5.854, -3.835, -15.006], [-4.624, -0.467, -15.003], [-4.741, 5.184, -14.951], [-6.776, 1.361, -14.948], [-2.454, 1.51, -14.948], [-1.555, -0.899, -13.623], [-4.657, 2.684, -12.96], [-4.416, -2.521, -12.372], [-6.493, 0.124, -12.366], [-1.526, 2.385, -12.37], [-3.121, 4.855, -12.224], [-7.308, 2.927, -12.224], [-3.552, 0.266, -12.224], [-4.66, 2.687, -10.311], [-4.635, -2.661, -10.284], [-6.25, 0.001, -10.282], [-1.537, 2.653, -10.284], [-3.154, 0.004, -10.244], [-6.181, -5.344, -10.242], [-3.087, 5.33, -10.241], [-1.553, -0.9, -9.73], [-4.655, 4.437, -9.664], [-3.146, 1.809, -9.664], [-6.176, 1.816, -9.661], [-4.687, -0.882, -9.631], [-6.182, -3.573, -9.632], [-1.554, 4.447, -9.629], [-1.553, -0.898, -7.825], [-3.105, 1.796, -7.778], [-4.663, 4.48, -7.778], [-6.208, 1.789, -7.776], [-4.668, -0.896, -7.767], [-6.205, -3.581, -7.767], [-1.55, 4.472, -7.765], [-3.1, -0.001, -7.179], [-3.11, 5.384, -7.179], [-1.556, 8.063, -7.179], [-4.659, 2.689, -7.162], [-1.555, 2.683, -7.154], [-4.654, -2.69, -7.155], [-6.216, 0.002, -7.154], [-4.658, -2.691, -5.272], [-6.213, -0.0, -5.272], [-3.104, -0.002, -5.286], [-4.659, 2.689, -5.276], [-0.002, -0.003, -5.286], [-1.554, 2.687, -5.272], [-3.106, 5.381, -5.286], [-6.212, -3.59, -4.674], [-1.555, 4.483, -4.674], [-4.658, -0.896, -4.674], [-6.214, 1.794, -4.674], [-1.553, -0.898, -4.675], [-3.107, 1.79, -4.673], [-4.657, 4.483, -4.674], [-6.212, -3.586, -2.781], [-1.553, 4.483, -2.781], [-4.659, -0.897, -2.781], [-6.212, 1.793, -2.781], [-1.553, -0.897, -2.781], [-3.106, 1.793, -2.781], [-4.659, 4.483, -2.781], [-4.659, -2.69, -2.193], [-6.212, 0.0, -2.193], [-3.106, 0.0, -2.193], [-4.659, 2.69, -2.193], [0.0, 0.0, -2.193], [-1.553, 2.69, -2.193], [-3.106, 5.38, -2.193], [-4.659, -2.69, -0.294], [-6.212, 0.0, -0.294], [-3.106, 0.0, -0.294], [-4.659, 2.69, -0.294], [0.0, 0.0, -0.294], [-1.553, 2.69, -0.294], [-3.106, 5.38, -0.294], [-6.212, -3.586, 0.294], [-1.553, 4.483, 0.294], [-4.659, -0.897, 0.294], [-6.212, 1.793, 0.294], [-1.553, -0.897, 0.294], [-3.106, 1.793, 0.294], [-4.659, 4.483, 0.294], [-6.212, -3.586, 2.193], [-1.553, 4.483, 2.193], [-4.659, -0.897, 2.193], [-6.212, 1.793, 2.193], [-1.553, -0.897, 2.193], [-3.106, 1.793, 2.193], [-4.659, 4.483, 2.193], [-4.659, -2.69, 2.781], [-6.212, 0.0, 2.781], [-3.106, 0.0, 2.781], [-4.659, 2.69, 2.781], [0.0, 0.0, 2.781], [-1.553, 2.69, 2.781], [-3.106, 5.38, 2.781], [-4.659, -2.689, 4.698], [-6.209, -0.003, 4.697], [-3.108, 0.009, 4.692], [-4.65, 2.687, 4.692], [0.002, 0.004, 4.698], [-1.56, 2.684, 4.692], [-3.11, 5.38, 4.698], [-6.217, -3.578, 5.259], [-1.555, 4.475, 5.246], [-4.649, -0.895, 5.26], [-6.203, 1.796, 5.246], [-1.56, -0.89, 5.246], [-3.106, 1.794, 5.28], [-4.664, 4.474, 5.259], [-6.198, 1.797, 7.159], [-1.556, 4.472, 7.158], [-1.562, -0.886, 7.16], [-4.668, 4.463, 7.186], [-6.224, -3.567, 7.186], [-4.636, -0.892, 7.187], [-3.105, 1.794, 7.235], [-7.76, 2.692, 7.677], [-3.108, 5.383, 7.679], [-6.213, -0.002, 7.681], [-4.658, -2.688, 7.728], [-1.557, 2.703, 7.771], [-4.666, 2.682, 7.772], [-3.094, 0.0, 7.772], [-7.754, 2.684, 9.569], [-3.105, 5.392, 9.571], [-6.225, -0.003, 9.574], [-4.659, -2.688, 9.665], [-1.554, 2.718, 9.77], [-4.682, 2.676, 9.774], [-3.081, -0.013, 9.777], [-6.191, -3.614, 10.22], [-1.48, -0.922, 10.2], [-4.646, 4.518, 10.223], [-1.568, 4.557, 10.208], [-4.697, -0.899, 10.225], [-6.272, 1.747, 10.207], [-3.105, 1.796, 10.392], [-6.282, -4.668, 12.566], [-3.681, 4.955, 12.57], [-5.555, -0.289, 12.576], [-2.814, -0.084, 12.691], [-4.873, 2.481, 12.696], [-1.621, 2.984, 12.697], [-1.553, 6.277, 13.609], [-4.655, -2.688, 13.674], [-6.113, 2.828, 15.202], [-2.492, -1.332, 15.202], [-6.914, -1.498, 15.207], [-1.105, 1.113, 15.215], [-4.692, 0.403, 15.217], [-3.514, 3.866, 15.218], [-1.55, 6.278, 16.522], [-4.654, -2.69, 16.536], [-5.501, -0.28, 17.94], [-3.697, 4.908, 17.94], [-6.318, -4.624, 17.94], [-5.079, 2.477, 17.931], [-2.707, -0.257, 17.929], [-1.521, 3.168, 17.931], [-1.55, 6.277, 19.306], [-4.656, -2.687, 19.294], [-6.101, 2.821, 20.663], [-2.49, -1.318, 20.664], [-4.692, 0.42, 20.686], [-6.926, -1.5, 20.668], [-1.118, 1.106, 20.686], [-3.499, 3.859, 20.688], [-1.549, 6.282, 22.134], [-4.655, -2.689, 22.006]]}, "structure_relaxed_in_r2scan": {"lattice_angstrom": [[-1.553, 8.069, 0.0], [-6.212, -5.38, 0.0], [-3.099, -1.781, 38.309]], "species": ["Hf", "Hf", "Hf", "Ge", "Ge", "Ge", "Hf", "Hf", "Hf", "Hf", "Hf", "Ge", "Ge", "Ge", "N", "N", "N", "N", "N", "N", "N", "Al", "Al", "Al", "Al", "Al", "Al", "Al", "N", "N", "N", "N", "N", "N", "N", "Al", "Al", "Al", "Al", "Al", "Al", "Al", "N", "N", "N", "N", "N", "N", "N", "Al", "Al", "Al", "Al", "Al", "Al", "Al", "N", "N", "N", "N", "N", "N", "N", "Al", "Al", "Al", "Al", "Al", "Al", "Al", "N", "N", "N", "N", "N", "N", "N", "Al", "Al", "Al", "Al", "Al", "Al", "Al", "N", "N", "N", "N", "N", "N", "N", "Al", "Al", "Al", "Al", "Al", "Al", "Al", "N", "N", "N", "N", "N", "N", "N", "Al", "Al", "Al", "Al", "Al", "Al", "Al", "N", "N", "N", "N", "N", "N", "N", "Al", "Al", "Al", "Al", "Al", "Al", "Al", "N", "N", "N", "N", "N", "N", "N", "Al", "Al", "Al", "Al", "Al", "Al", "Al", "Ge", "Ge", "Ge", "Hf", "Hf", "Hf", "Hf", "Hf", "Ge", "Ge", "Ge", "Hf", "Hf", "Hf", "Hf", "Hf", "Ge", "Ge", "Ge", "Hf", "Hf", "Hf", "Hf", "Hf", "Ge", "Ge", "Hf", "Ge", "Hf", "Hf", "Hf", "Hf"], "cartesian_positions_angstrom": [[-1.918, 4.285, -14.966], [-5.862, -3.838, -14.988], [-4.619, -0.465, -14.988], [-4.74, 5.178, -14.906], [-6.775, 1.362, -14.909], [-2.456, 1.51, -14.9], [-1.557, -0.902, -13.6], [-4.65, 2.701, -12.89], [-4.468, -2.538, -12.346], [-6.469, 0.108, -12.336], [-1.516, 2.406, -12.336], [-3.16, 4.893, -12.196], [-7.318, 2.878, -12.201], [-3.507, 0.281, -12.202], [-4.657, 2.69, -10.251], [-4.634, -2.663, -10.248], [-6.248, 0.007, -10.245], [-1.542, 2.654, -10.242], [-3.156, 0.001, -10.198], [-6.186, -5.336, -10.196], [-3.078, 5.337, -10.2], [-1.553, -0.896, -9.739], [-4.652, 4.442, -9.669], [-3.146, 1.808, -9.665], [-6.177, 1.821, -9.666], [-4.687, -0.881, -9.633], [-6.182, -3.57, -9.631], [-1.553, 4.448, -9.63], [-1.553, -0.897, -7.799], [-3.103, 1.796, -7.751], [-4.663, 4.485, -7.754], [-6.21, 1.789, -7.752], [-4.67, -0.896, -7.742], [-6.205, -3.577, -7.741], [-1.548, 4.472, -7.741], [-3.101, -0.0, -7.187], [-3.108, 5.384, -7.187], [-1.556, 8.065, -7.187], [-4.659, 2.69, -7.173], [-1.554, 2.684, -7.157], [-4.653, -2.688, -7.158], [-6.216, 0.004, -7.158], [-4.657, -2.69, -5.26], [-6.212, 0.001, -5.26], [-3.104, -0.003, -5.276], [-4.659, 2.69, -5.266], [-0.003, -0.001, -5.276], [-1.554, 2.689, -5.259], [-3.105, 5.383, -5.276], [-6.212, -3.588, -4.684], [-1.554, 4.484, -4.684], [-4.657, -0.896, -4.683], [-6.214, 1.796, -4.685], [-1.553, -0.897, -4.685], [-3.107, 1.79, -4.685], [-4.656, 4.483, -4.685], [-6.212, -3.586, -2.781], [-1.553, 4.483, -2.781], [-4.659, -0.897, -2.781], [-6.212, 1.793, -2.781], [-1.553, -0.897, -2.781], [-3.106, 1.793, -2.781], [-4.659, 4.483, -2.781], [-4.659, -2.69, -2.193], [-6.212, 0.0, -2.193], [-3.106, 0.0, -2.193], [-4.659, 2.69, -2.193], [0.0, 0.0, -2.193], [-1.553, 2.69, -2.193], [-3.106, 5.38, -2.193], [-4.659, -2.69, -0.294], [-6.212, 0.0, -0.294], [-3.106, 0.0, -0.294], [-4.659, 2.69, -0.294], [0.0, 0.0, -0.294], [-1.553, 2.69, -0.294], [-3.106, 5.38, -0.294], [-6.212, -3.586, 0.294], [-1.553, 4.483, 0.294], [-4.659, -0.897, 0.294], [-6.212, 1.793, 0.294], [-1.553, -0.897, 0.294], [-3.106, 1.793, 0.294], [-4.659, 4.483, 0.294], [-6.212, -3.586, 2.193], [-1.553, 4.483, 2.193], [-4.659, -0.897, 2.193], [-6.212, 1.793, 2.193], [-1.553, -0.897, 2.193], [-3.106, 1.793, 2.193], [-4.659, 4.483, 2.193], [-4.659, -2.69, 2.781], [-6.212, 0.0, 2.781], [-3.106, 0.0, 2.781], [-4.659, 2.69, 2.781], [0.0, 0.0, 2.781], [-1.553, 2.69, 2.781], [-3.106, 5.38, 2.781], [-4.66, -2.69, 4.686], [-6.211, -0.004, 4.685], [-3.11, 0.007, 4.683], [-4.652, 2.688, 4.683], [0.001, 0.003, 4.685], [-1.559, 2.682, 4.683], [-3.112, 5.379, 4.685], [-6.216, -3.58, 5.274], [-1.557, 4.474, 5.256], [-4.652, -0.898, 5.273], [-6.205, 1.794, 5.257], [-1.56, -0.891, 5.256], [-3.107, 1.793, 5.292], [-4.665, 4.476, 5.273], [-6.201, 1.792, 7.15], [-1.561, 4.47, 7.148], [-1.563, -0.887, 7.148], [-4.671, 4.467, 7.182], [-6.222, -3.574, 7.182], [-4.645, -0.898, 7.181], [-3.109, 1.794, 7.222], [-7.762, 2.683, 7.712], [-3.108, 5.385, 7.71], [-6.221, -0.005, 7.713], [-4.661, -2.691, 7.771], [-1.556, 2.701, 7.797], [-4.671, 2.681, 7.8], [-3.098, -0.005, 7.795], [-7.748, 2.668, 9.581], [-3.108, 5.403, 9.577], [-6.241, -0.014, 9.583], [-4.662, -2.691, 9.684], [-1.546, 2.708, 9.746], [-4.685, 2.685, 9.753], [-3.097, -0.015, 9.741], [-6.198, -3.636, 10.252], [-1.49, -0.911, 10.258], [-4.632, 4.52, 10.256], [-1.588, 4.548, 10.262], [-4.707, -0.889, 10.253], [-6.262, 1.732, 10.262], [-3.106, 1.793, 10.395], [-6.274, -4.638, 12.603], [-3.67, 4.937, 12.595], [-5.519, -0.268, 12.599], [-2.784, -0.081, 12.713], [-4.877, 2.48, 12.706], [-1.621, 2.999, 12.711], [-1.532, 6.283, 13.614], [-4.634, -2.672, 13.642], [-6.117, 2.856, 15.237], [-2.476, -1.34, 15.234], [-6.879, -1.482, 15.237], [-1.098, 1.124, 15.196], [-4.659, 0.423, 15.209], [-3.491, 3.874, 15.208], [-1.535, 6.281, 16.52], [-4.636, -2.668, 16.546], [-5.502, -0.265, 17.941], [-3.675, 4.933, 17.942], [-6.278, -4.632, 17.94], [-5.029, 2.485, 17.948], [-2.693, -0.245, 17.942], [-1.501, 3.168, 17.945], [-1.536, 6.28, 19.306], [-4.635, -2.675, 19.296], [-6.112, 2.832, 20.658], [-2.468, -1.312, 20.651], [-4.686, 0.416, 20.696], [-6.91, -1.486, 20.65], [-1.111, 1.12, 20.687], [-3.49, 3.879, 20.685], [-1.534, 6.278, 22.134], [-4.639, -2.676, 21.996]]}}], "notes_on_the_results": {"notes": ["the search could add or remove atoms at the chemical potentials given, as if from a reservoir, and the interface energy includes what that gained; had the two crystals been their only source, with pure elements left over, the same cells would give 2.33 J/m², or less if those elements reacted in turn"]}, "run_times": ["structure search with the learned potential PET-MAD (172 atoms): 756 s on 16 vCPUs (AMD EPYC).", "r²SCAN relaxation in our DFT code (172 atoms): 282 s on 16 vCPUs (AMD EPYC).", "r²SCAN single point in our DFT code (172 atoms): 828 s on 16 vCPUs (AMD EPYC)."]}